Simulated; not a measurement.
{"formula": "CrGeON", "space_group": "P4/nmm", "property": "relaxed structure and formation energy", "method": {"name": "r²SCAN+rVV10", "program": "dft", "known_error": "On layered crystals in our tests, it missed measured formation enthalpies by 0.08 eV per atom and volumes by 1.9% on average. Its competing phases and elements may have used any of our builds. Put on one zero, their energies agreed within 0.13 meV per atom in nine of ten, but about one magnetic run in fifty ended in another state."}, "notes": ["The hull is built from a list of measured and predicted phases of these elements, in the same method. Most of those were relaxed by a learned potential and then loosely by DFT, which in a few left the potential's cell as it was.", "In our tests the cohesive energies of 22 transition metals missed by 0.4 eV per atom on average, and a compound carries its elements' errors in proportion.", "Our list of phases has no other structure of this formula, so none was compared.", "r²SCAN+rVV10 can give a metal moments that are too large, or that the real one lacks, and can choose the wrong order."], "caution": "Some of these results are doubtful; see the notes after them.", "values": {"formation_energy_eV_per_atom": -0.682, "energy_above_hull_meV_per_atom": 576, "cohesive_energy_eV_per_atom": 4.54, "band_gap_eV": 0.0, "states_at_fermi_level_per_eV_per_atom": 0.17, "unenhanced_sommerfeld_coefficient_mJ_per_K2_per_mol_of_atoms": 0.39, "density_g_per_cm3": 4.93, "volume_Å3_per_atom": 13.02, "magnetic_order": "antiferromagnetic", "kind_of_order_is_decided_in_this_method": false, "net_moment_μB_per_formula_unit": 0.0, "dimensions_of_bonding": 2, "is_polar": false, "nearest_neighbours_Å": {"Cr–N": 1.93, "Ge–O": 2.07}, "neighbours": {"Cr": "4 N at 1.93 Å and 4 Cr at 2.56 Å", "Ge": "4 O at 2.07 Å [GeO₄, all to one side, with angles of 76 and 122°]", "O": "4 Ge at 2.07 Å", "N": "4 Cr at 1.93 Å"}, "shortest_distances_of_other_pairs_Å": {"Ge–Ge": 3.26, "Cr–Ge": 3.47}, "lowest_mixture_of_other_formulas": [{"formula": "Cr2O3", "space_group": "R-3c", "share_of_atoms": 0.417, "formation_energy_eV_per_atom": -2.488, "structure_is_from": "the Materials Project"}, {"formula": "Ge3N4", "space_group": "P6_3/m", "share_of_atoms": 0.292, "formation_energy_eV_per_atom": -0.226, "structure_is_from": "the Materials Project"}, {"formula": "CrN", "space_group": "Fm-3m", "share_of_atoms": 0.167, "formation_energy_eV_per_atom": -0.933, "structure_is_from": "the Materials Project"}, {"formula": "Ge", "share_of_atoms": 0.125}], "energy_above_that_mixture_meV_per_atom": 576}, "structure": {"origin_choice": 2, "cell": {"a": 3.621, "c": 7.943}, "sites": [["Cr", "2a", 0.75, 0.25, 0], ["Ge", "2c", 0.25, 0.25, 0.373], ["O", "2b", 0.75, 0.25, 0.5], ["N", "2c", 0.25, 0.25, 0.9169]], "relaxed_in": "r²SCAN+rVV10", "before_relaxation": {"source": "a calculated one from the Open Quantum Materials Database", "space_group": "P4/nmm", "origin_choice": 2, "cell": {"a": 3.704, "c": 7.884}, "sites": [["Cr", "2a", 0.75, 0.25, 0], ["Ge", "2c", 0.25, 0.25, 0.3732], ["O", "2b", 0.75, 0.25, 0.5], ["N", "2c", 0.25, 0.25, 0.9168]]}}, "notes_on_the_results": {"notes": ["DFT reaches this structure both by itself and after a learned potential has taken the relaxation's first steps. No distortion of lower symmetry was looked for, except any that an order of spins or orbitals brings, so the crystal may be unstable against one.", "The states at the Fermi level are averaged over about 0.1 eV. Its bands overlap so little that this average may be what gives it most of them, so they and the Sommerfeld coefficient are only rough.", "Through its 4 N, Cr shares edges with 4 Cr, and corners with 4 Cr (Cr–N–Cr 140°). Through its 4 O, Ge shares edges with 4 Ge, and corners with 4 Ge (Ge–O–Ge 122°).", "The strongest bonds, judged by their lengths, form layers, and the shortest contact between those is Ge–N at 3.44 Å.", "The formation energy is relative to antiferromagnetic bcc Cr, diamond Ge, O₂ molecules and N₂ molecules.", "The magnetic order is undecided, since the lowest states are too close to rank with confidence.", "It has no gap, as the valence and conduction bands overlap, by at least 0.04 eV.", "Its bands, in r²SCAN+rVV10, touch or overlap only slightly, and that functional can close a real gap."]}, "run_times": {"relaxation_and_ground_state": ["The learned potential PET-OMat, first guess at the structure, which DFT may not use (8 atoms): 10 s on 4 vCPUs (AMD EPYC).", "r²SCAN+rVV10 single point, 11 runs (8 atoms): from 12 s (432 k-points, light settings) to 18 s (384 k-points, spin-polarised, light settings) on 4 vCPUs (Intel Xeon), summing to 2.8 min.", "r²SCAN+rVV10 single point, 12 runs (spin-polarised, light settings): from 6 s (16 atoms, 256 k-points) to 24 s (32 atoms, 128 k-points) on 16 vCPUs, summing to 2.3 min.", "r²SCAN+rVV10 relaxation, 5 runs (spin-polarised): from 19 s (8 atoms, 800 k-points, 7 steps) to 40 s (16 atoms, 392 k-points, 6 steps) on 16 vCPUs (Intel Xeon), summing to 2.1 min.", "r²SCAN+rVV10 relaxation (8 atoms, 128 k-points, spin-polarised, 7 steps): 31 s on 4 vCPUs (Intel Xeon).", "r²SCAN+rVV10 single point with band energies, 4 runs (16 atoms, 400 k-points, spin-polarised): from 18 s (bands at 35 k-points) to 41 s (bands at 123 k-points) on 16 vCPUs, summing to 1.7 min.", "Together these used 1.9 vCPU-hours."]}}